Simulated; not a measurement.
{"formula": "Y4AuGa12", "space_group": "Im-3m", "property": "optical response and colour of a metal", "method": {"name": "r²SCAN", "program": "dft", "known_error": "In our tests on 21 metals, its reflectance near 633 nm missed the measured one by 4 percentage points in the median, but by 19 to 28 in copper, TiN and AuAl₂, and in an earlier test by 38 in VN."}, "notes": ["The spectrum is that of independent particles, without local fields or spin–orbit coupling. The free electrons' damping isn't calculated, but taken as 0.1 eV. The transitions between bands are smeared by 0.1 eV, and their lifetimes, which would smooth peaks and dips, are left out.", "A reflectance is a flat surface's at normal incidence, and the colour is that of its mirror reflection in daylight. They and ε are means over polarisations. The film is free-standing and has that mean ε, and the sunlight is AM1.5G. The sphere is far smaller than the wavelength, and a value for a range is a mean over photon energy.", "The lowest plasmon is taken as the first energy at which ε₁ rises through zero with an ε₂ under 2, or under 5 if that zero is sharp. The strongest peak of energy loss can lie far higher. Over 8 eV ε₁ often grazes zero, so the plasmon can be many eV wide, and another zero could have counted. Its energy hasn't been tested against measurement."], "structure": {"cell": {"a": 8.626}, "sites": [["Y", "8c", 0.25, 0.25, 0.25], ["Au", "2a", 0, 0, 0], ["Ga", "12d", 0.25, 0, 0.5], ["Ga", "12e", 0.3056, 0, 0]], "relaxed_in": "r²SCAN", "starting_structure": "a calculated one from the Alexandria database"}, "values": {"unscreened_plasma_energy_of_free_electrons_eV": 4.08, "lowest_plasmon_eV": 14.13, "interband_onset_eV": null, "reflectance_percent": {"450 nm": 67, "550 nm": 67, "633 nm": 67, "650 nm": 67}, "permittivity_at_633_nm": {"ε1": -9.5, "ε2": 32}, "interband_ε2": {"0.5 eV": 110, "0.75 eV": 70, "1 eV": 59, "1.25 eV": 46, "1.5 eV": 39, "2 eV": 31, "3 eV": 15, "5 eV": 7.5}, "plasmonic_quality_−ε1/ε2_at_633_nm": 0.29, "colour_CIELAB": {"L*": 86, "a*": -1, "b*": 0, "C*": 1}, "sunlight_absorbed_by_an_opaque_piece_percent": 31, "daylight_through_a_10_nm_film_percent": 13, "absorption_of_a_small_sphere_in_water_um2_per_um3": {"400 to 700 nm": 11, "700 to 1350 nm": 3.3}, "mean_interband_ε2_from_800_to_2500_nm": 59}, "ground_state": {"method": "r²SCAN", "program": "dft", "energy_above_hull_meV_per_atom": 10, "magnetic_order": "none"}, "notes_on_the_results": {"notes": ["With the transitions between bands, the lowest plasmon lies at 14.13 eV, where the mean ε₁ rises through zero and ε₂, with the free electrons' part, is 0.25.", "The mean ε₂ of the transitions between bands is already over 1 at 0.3 eV, the lowest energy that is looked at, so no onset is given. A clear window, in which it stays under 1 just above the plasmon, is looked for only where the plasmon lies under 5 eV.", "The absorption of a small sphere of it in water has no strong, clear peak between 0.5 and 5 eV, but rises to 68 μm² per μm³ by 5 eV. The sphere's plasmon needs ε₁ near −3.5 and a small ε₂."]}, "run_times": {"this_property": ["r²SCAN single point with independent-particle optics (17 atoms, 6×6×6 k-mesh, 224 bands, k·p interpolation between the k-points): 88 s on 4 vCPUs (AMD EPYC)."]}}